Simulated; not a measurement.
{"formula": "NaLiSi2O5·2H2O", "space_group": "C2/c", "property": "effective masses", "method": {"name": "r²SCAN without spin–orbit coupling or phonons, as the bare bands' conductivity masses, averaged over each edge's carriers at 300 K", "program": "The DFT code and BoltzTraP2 26.3.1", "known_error": "We have no test on bands as narrow as its holes', whose masses depend strongly on the functional, and whose real carriers often hop as small polarons, while in our tests the electrons' masses of 12 semiconductors were 8% off HSE06's."}, "notes": ["A carrier's mass is the harmonic mean over directions.", "The distance to the next band is the least at one k-point, among the states within 0.1 eV of the edge.", "The remaining notes are on the crystal's structure and ground state.", "The gap in r²SCAN is typically 20 to 30% too narrow, by our tests."], "values": {"electron_mass_mₑ": 0.53, "electron_masses_by_direction_mₑ": {"at 7° from the normal to the bc plane": 0.57, "across that direction": 0.51}, "electron_density_of_states_mass_mₑ": 0.52, "effective_density_of_conduction_states_at_300_K_per_cm3": 9.4e+18, "conduction_bottom_at": "Γ", "distance_to_the_next_conduction_band_eV": 2.25, "hole_mass_mₑ": 4.5, "hole_masses_by_direction_mₑ": {"at 3° from the normal to the bc plane": 2.4, "along b": 5.3, "at 3° from c": 14}, "hole_density_of_states_mass_mₑ": 5.1, "effective_density_of_valence_states_at_300_K_per_cm3": 2.9e+20, "valence_top_at": "Γ", "distance_to_the_next_valence_band_eV": 0.03}, "structure": {"cell": {"a": 14.35, "b": 8.283, "c": 5.031, "beta": 97.24}, "sites": [["Na", "4e", 0, 0.6416, 0.25], ["Li", "4e", 0, 0.0079, 0.25], ["H", "8f", 0.0847, 0.3051, 0.2692], ["H", "8f", 0.1566, 0.3967, 0.4733], ["Si", "8f", 0.1862, 0.0977, 0.0606], ["O", "4c", 0.25, 0.25, 0], ["O", "8f", 0.0761, 0.1299, 0.0131], ["O", "8f", 0.0905, 0.3916, 0.4021], ["O", "8f", 0.2199, 0.0498, 0.3754]], "relaxed_in": "r²SCAN", "starting_structure": "a measured one from the Crystallography Open Database"}, "ground_state": {"method": "r²SCAN", "program": "dft", "energy_above_hull_meV_per_atom": 0, "magnetic_order": "none"}, "run_times": {"this_property": ["r²SCAN single point with band energies, 5 runs (30 atoms, 36 k-points): from 7 s (bands at 54 k-points) to 31 s (bands at 284 k-points) on 16 vCPUs (AMD EPYC), summing to 1.8 min.", "BoltzTraP2, band interpolation and Boltzmann transport (30 atoms, 7 bands, 577 irreducible k-points): 5 s on 4 vCPUs (Intel Xeon).", "Together these used 29 vCPU-minutes."]}}